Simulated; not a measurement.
{"formula": "VRh6Pd", "space_group": "P4/mmm", "property": "relaxed structure and formation energy", "method": {"name": "r²SCAN", "program": "dft", "known_error": "On alloys and other crystals with few anions or none in our tests, it missed measured formation enthalpies by 0.05 eV per atom and volumes by 1.5% on average. Its competing phases and elements may have used any of our builds. Put on one zero, their energies agreed within 0.13 meV per atom in nine of ten, but about one magnetic run in fifty ended in another state."}, "notes": ["A learned potential took the relaxation's first steps, and DFT finished it. No distortion of lower symmetry was looked for, except any that an order of spins or orbitals brings, so the crystal may be unstable against one.", "The hull is built from a list of measured and predicted phases of these elements, in the same method. Most of those were relaxed by a learned potential and then loosely by DFT, which in a few left the potential's cell as it was.", "In our tests the cohesive energies of 22 transition metals missed by 0.4 eV per atom on average, and a compound carries its elements' errors in proportion.", "The states at the Fermi level are averaged over about 0.1 eV.", "A label such as Rh1 counts that element's sites, in the structure's order.", "The formation energy is relative to bcc V, fcc Rh and fcc Pd (ferromagnetic in r²SCAN, unlike the real metal; the moments lower that metal by about 10 meV per Pd atom).", "Our list of phases has no other structure of this formula, so none was compared."], "values": {"formation_energy_eV_per_atom": -0.191, "energy_above_hull_meV_per_atom": 27, "cohesive_energy_eV_per_atom": 5.37, "band_gap_eV": 0.0, "states_at_fermi_level_per_eV_per_atom": 0.95, "unenhanced_sommerfeld_coefficient_mJ_per_K2_per_mol_of_atoms": 2.24, "density_g_per_cm3": 11.72, "volume_Å3_per_atom": 13.72, "magnetic_order": "none", "dimensions_of_bonding": 3, "is_polar": false, "nearest_neighbours_Å": {"Rh–Rh": 2.64, "V–Rh": 2.64, "Rh–Pd": 2.69}, "neighbours": {"V": "12 Rh (8 at 2.64 and 4 at 2.69 Å) [cuboctahedron]", "Rh1": "8 Rh at 2.64 Å and 4 V at 2.69 Å [cuboctahedron]", "Rh2": "4 Pd at 2.69 Å and 8 Rh at 2.74 Å [cuboctahedron]", "Rh3": "2 V at 2.64 Å, 8 Rh (2 at 2.64, 4 at 2.69 and 2 at 2.74 Å) and 2 Pd at 2.74 Å [cuboctahedron]", "Pd": "12 Rh (4 at 2.69 and 8 at 2.74 Å) [cuboctahedron]"}, "shortest_distances_of_other_pairs_Å": {"V–Pd": 3.8, "V–V": 3.8, "Pd–Pd": 3.8}, "lowest_mixture_of_other_formulas": [{"formula": "VRh5", "space_group": "Cmmm", "share_of_atoms": 0.75, "formation_energy_eV_per_atom": -0.291, "structure_is_from": "OQMD"}, {"formula": "Pd", "share_of_atoms": 0.125}, {"formula": "Rh", "share_of_atoms": 0.125}], "energy_above_that_mixture_meV_per_atom": 27}, "structure": {"cell": {"a": 3.802, "c": 7.597}, "sites": [["V", "1a", 0, 0, 0], ["Rh", "1c", 0.5, 0.5, 0], ["Rh", "1d", 0.5, 0.5, 0.5], ["Rh", "4i", 0, 0.5, 0.2403], ["Pd", "1b", 0, 0, 0.5]], "relaxed_in": "r²SCAN", "before_relaxation": {"source": "a calculated one from the Alexandria database", "space_group": "P4/mmm", "cell": {"a": 3.842, "c": 7.664}, "sites": [["V", "1a", 0, 0, 0], ["Rh", "1c", 0.5, 0.5, 0], ["Rh", "1d", 0.5, 0.5, 0.5], ["Rh", "4i", 0, 0.5, 0.2406], ["Pd", "1b", 0, 0, 0.5]]}}, "notes_on_the_results": {"notes": ["No lower state came from starting with parallel or opposed spins."]}, "run_times": {"relaxation_and_ground_state": ["The learned potential PET-OMat, first guess at the structure, which DFT may not use (8 atoms): 10 s on 4 vCPUs (Intel Xeon).", "r²SCAN single point, 21 runs: from 7 s (8 atoms, 294 k-points, light settings) to 37 s (16 atoms, 196 k-points, spin-polarised, light settings) on 4 vCPUs (AMD EPYC), summing to 5.2 min.", "r²SCAN single point (16 atoms, 150 k-points, spin-polarised, light settings): 15 s on 16 vCPUs (AMD EPYC).", "r²SCAN relaxation (8 atoms, 384 k-points, 5 steps): 21 s on 4 vCPUs (AMD EPYC).", "r²SCAN relaxation (8 atoms, 810 k-points, 4 steps): 11 s on 16 vCPUs (AMD EPYC).", "r²SCAN single point with band energies (8 atoms, 384 k-points, bands at 175 k-points): 18 s on 4 vCPUs (AMD EPYC).", "Together these used 31 vCPU-minutes."]}}